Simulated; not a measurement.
{"formula": "Y6Si2AsSe3", "space_group": "C2/m", "property": "optical response and colour of a metal", "method": {"name": "r²SCAN", "program": "dft", "known_error": "In our tests on 21 metals, its reflectance near 633 nm missed the measured one by 4 percentage points in the median, but by 19 to 28 in copper, TiN and AuAl₂, and in an earlier test by 38 in VN."}, "notes": ["The spectrum is that of independent particles, without local fields or spin–orbit coupling. The free electrons' damping isn't calculated, but taken as 0.1 eV. The transitions between bands are smeared by 0.1 eV, and their lifetimes, which would smooth peaks and dips, are left out.", "A reflectance is a flat surface's at normal incidence, and the colour is that of its mirror reflection in daylight. They and ε are means over polarisations. The film is free-standing and has that mean ε, and the sunlight is AM1.5G. The sphere is far smaller than the wavelength, and a value for a range is a mean over photon energy.", "The lowest plasmon is taken as the first energy at which ε₁ rises through zero with an ε₂ under 2, or under 5 if that zero is sharp. The strongest peak of energy loss can lie far higher."], "structure": {"cell": {"a": 18.003, "b": 4.108, "c": 8.261, "beta": 103.57}, "sites": [["Y", "4i", 0.165, 0, 0.0947], ["Y", "4i", 0.1702, 0, 0.5754], ["Y", "4i", 0.4945, 0, 0.7546], ["Si", "4i", 0.3336, 0, 0.6672], ["As", "2a", 0, 0, 0], ["Se", "2c", 0, 0, 0.5], ["Se", "4i", 0.335, 0, 0.1657]], "relaxed_in": "r²SCAN", "starting_structure": "a calculated one from the Alexandria database"}, "values": {"unscreened_plasma_energy_of_free_electrons_eV": 3.25, "least_unscreened_plasma_energy_over_polarisations_eV": 3.08, "polarisation_of_plasmon_and_onset": "none, as they are those of the mean ε", "lowest_plasmon_eV": 0.83, "interband_onset_eV": null, "width_of_clear_window_above_plasmon_eV": 0.0, "reflectance_percent": {"450 nm": 32, "550 nm": 33, "633 nm": 35, "650 nm": 35}, "permittivity_at_633_nm": {"ε1": 5.6, "ε2": 9.1}, "interband_ε2": {"0.5 eV": 0.5, "0.75 eV": 1.2, "1 eV": 3.1, "1.25 eV": 7.1, "1.5 eV": 10, "2 eV": 8.8, "3 eV": 8.0, "5 eV": 7.1}, "colour_CIELAB": {"L*": 64, "a*": 2, "b*": 2, "C*": 3}, "sunlight_absorbed_by_an_opaque_piece_percent": 63, "daylight_through_a_10_nm_film_percent": 45, "width_of_hyperbolic_range_eV": 0.0, "absorption_of_a_small_sphere_in_water_um2_per_um3": {"400 to 700 nm": 15, "700 to 1350 nm": 5.7}, "mean_interband_ε2_from_800_to_2500_nm": 4.4}, "ground_state": {"method": "r²SCAN", "program": "dft", "energy_above_hull_meV_per_atom": 4, "magnetic_order": "none"}, "notes_on_the_results": {"notes": ["The free electrons' plasma energy is 3.25 eV (3.4 along b, 3.3 at 47° from c and 3.1 at 33° from a). With the transitions between bands, the lowest plasmon lies at 0.83 eV, where the mean ε₁ rises through zero and ε₂, with the free electrons' part, is 3.4. With such a loss a zero counts only if its width is under a fifth of its energy, and this one's width is 0.16 eV, which depends on the assumed damping.", "Up to 8 eV, the mean ε₂ of the transitions between bands has local peaks of 10 at 1.6 eV and 8.3 at 5.6 eV. It is already over 1 at 0.3 eV, the lowest energy that is looked at, so no onset is given. But it falls under 1 higher up. Counting only energies below 5 eV, it stays there longest from 0.40 eV, and that stretch ends at 0.72 eV. It is over 1 at the plasmon, so no clear window, in which it would stay under 1, opens there.", "At 633 nm, depending on the polarisation, the reflectance runs from 34 to 36%, a contrast of 3 points by the unrounded values.", "Between 0.5 and 5 eV, a small sphere of it in water absorbs with its most prominent peak at 0.77 eV, where its cross-section for each volume is 25 μm² per μm³ and ε is −3.4 + 2.5i for the polarisation that absorbs most. By 5 eV that cross-section has risen further, to 42. The sphere's plasmon needs ε₁ near −3.5 and a small ε₂.", "From 6.06 eV to 6.97 eV, ε₁ is negative for one polarisation and positive for another. But to count as hyperbolic it has to be larger in size than ε₂ in both, and no such range is 0.05 eV wide. Within that stretch it comes nearest at 6.46 eV, where ε is −1.1 + 7.5i at 50° from c and 1.1 + 7.2i at 37° from a."]}, "run_times": {"this_property": ["r²SCAN single point with independent-particle optics (12 atoms, 240 k-points, 120-point k-mesh for the optics, 183 bands, k·p interpolation between the k-points): 52 s on 16 vCPUs (AMD EPYC)."]}}